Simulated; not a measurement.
{"formula": "YNiTe2", "space_group": "P2/m", "property": "band gap", "method": {"name": "HSE06, without phonons or spin–orbit coupling", "program": "dft", "known_error": "In our tests HSE06 left no gap in two magnets that are measured to have one of about 1 eV or more."}, "notes": ["The calculation keeps the crystal's symmetry, so it could miss a gap that needs orbitals or charges to order, or atoms to pair."], "caution": "The crystal's structure or ground state is in some doubt; see the notes after the results.", "values": {"band_gap_eV": 0.0, "sizes_of_the_largest_moments_within_atomic_spheres_μB": {"Ni": 0.87}}, "structure": {"cell": {"a": 6.559, "b": 4.284, "c": 7.355, "beta": 89.8}, "sites": [["Y", "1a", 0, 0, 0], ["Y", "1f", 0, 0.5, 0.5], ["Ni", "2m", 0.3246, 0, 0.6686], ["Te", "2m", 0.2818, 0, 0.3299], ["Te", "2n", 0.2762, 0.5, 0.8374]], "relaxed_in": "r²SCAN+rVV10", "starting_structure": "a calculated one from the Alexandria database"}, "ground_state": {"method": "r²SCAN+rVV10", "program": "dft", "energy_above_hull_meV_per_atom": 133, "band_gap_eV": 0.0, "band_gap_with_spin_orbit_eV": 0.0, "magnetic_order": "antiferromagnetic", "kind_of_order_is_decided_in_this_method": false}, "notes_on_the_results": {"notes": ["The remaining notes are on the crystal's structure and ground state.", "The magnetic order is undecided, since the lowest states are too close to rank with confidence. DFT often gives a metal weak moments that the real one lacks, so this one's may not be real."]}, "run_times": {"this_property": ["HSE06 single point with band energies, 2 runs (16 atoms, 50 k-points, bands at 11 k-points, spin-polarised): 3.7 to 5.9 min each on 32 vCPUs (Intel Xeon).", "PBEsol+U single point, 2 runs (16 atoms, 9 k-points, spin-polarised): 19 to 23 s each on 4 vCPUs (Intel Xeon).", "PBEsol+U search for the lowest filling of the orbitals (16 atoms, 9 k-points, spin-polarised, light settings): 48 s on 4 vCPUs (Intel Xeon).", "Together these used 5.3 vCPU-hours."]}}